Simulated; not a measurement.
{"formula": "IrPSe", "space_group": "P2_13", "property": "band gap under pressure", "method": {"name": "r²SCAN, from cells of slightly less and more volume with the shape and atoms relaxed, at 0 K", "program": "dft", "known_error": "In our tests of r²SCAN on nine mostly stiff crystals without moments, the gap's dE/d ln V was on average 1.0 eV from the measured one and its dE/dP 7 meV per GPa, though a soft crystal's error per GPa can be many times that."}, "notes": ["The slopes leave out spin–orbit coupling, which can change them.", "The remaining notes are on the crystal's structure and ground state.", "The gap in r²SCAN is typically 20 to 30% too narrow, by our tests."], "caution": "The crystal's structure or ground state is in some doubt; see the notes after the results.", "values": {"gap_slope_with_pressure_meV_per_GPa": -11.9, "gap_slope_with_log_volume_eV": 2.22, "least_direct_gap_slope_with_log_volume_eV": -2.34, "hydrostatic_bulk_modulus_GPa": 187}, "structure": {"cell": {"a": 5.83}, "sites": [["Ir", "4a", 0.2642, 0.2642, 0.2642], ["P", "4a", 0.8649, 0.8649, 0.8649], ["Se", "4a", 0.6348, 0.6348, 0.6348]], "relaxed_in": "r²SCAN", "starting_structure": "a calculated one, made by putting other elements into a structure from the Materials Project or the Crystallography Open Database and relaxing it with the learned potential PET-OMat"}, "ground_state": {"method": "r²SCAN", "program": "dft", "energy_above_hull_meV_per_atom": 18, "band_gap_eV": 1.74, "band_gap_with_spin_orbit_eV": 1.7, "magnetic_order": "none"}, "notes_on_the_results": {"notes": ["With 2% less and more volume (steps of 0.02 in ln V), and the shape and atoms relaxed, the pressure changes by +3.93 and −3.56 GPa, which is a bulk modulus of 187 GPa.", "The r²SCAN gap changes by −46 meV when squeezed and by +43 meV when stretched, so dE/d ln V is 2.22 eV and dE/dP is −11.9 meV per GPa.", "The least direct gap changes by +45 meV when squeezed and by −48 meV when stretched, so its dE/d ln V is −2.34 eV and its dE/dP is 12.5 meV per GPa.", "The remaining notes are on the crystal's structure and ground state.", "The crystal lies 18 meV per atom above another structure of this formula, one from our own calculations in space group Pca2_1."]}, "run_times": {"this_property": ["r²SCAN relaxation in a fixed cell, 3 runs (12 atoms, 250 k-points): from 6 s (3 steps) to 11 s (4 steps) on 16 vCPUs (AMD EPYC), summing to 25 s.", "r²SCAN single point with band energies, 3 runs (12 atoms, 54 k-points, bands at 32 k-points): 11 to 12 s each on 4 vCPUs (Intel Xeon), summing to 34 s.", "Together these used 8.9 vCPU-minutes."]}}